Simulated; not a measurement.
{"formula": "Na3Np4O12", "space_group": "R-3", "property": "Mössbauer parameters", "of": {"nucleus": "237Np"}, "method": {"name": "r²SCAN", "program": "dft", "known_error": "In our tests its isomer shifts missed 6 measured ones by 6 mm/s on average, of a range of 92."}, "notes": ["The parameters are for atoms at rest. They are calculated with harder PAW data than usual. Velocities are for the γ ray of 59.54 keV. They are calculated without the U, on the structure and in the magnetic order that r²SCAN+U gave. The coupling is eQVzz, for the ground level's tabulated quadrupole moment Q of +3886 mb (Stone, IAEA, INDC(NDS)-0833, 2021). A site's number counts its element's sites in the structure's order.", "The isomer shift is against NpAl₂, from the density at the nucleus by a straight line that is fitted to the measured shifts of 6 sites. So few sites, of which only one is in a metal, make the known error itself unsure. The one of Np(VI) was missed by 16 mm/s when it was left out of the fit. We haven't compared this nucleus's calculated couplings with measured ones.", "Spin–orbit coupling is left out, which can move the gradients at and beside Np. In our tests it moved some heavy elements' by next to nothing, and Bi's in Bi₂Se₃ by over half.", "The gradients are those of the magnetic state, whose order, uneven filling of the orbitals or slight distortion can give a site a gradient or an asymmetry that the structure's symmetry forbids.", "The line was fitted to shifts from −57 to +35 mm/s, so one outside that range may be further off.", "The remaining notes are on the crystal's structure and ground state.", "The ground state's moments on neptunium are the spins alone, without the orbital moments that spin–orbit coupling brings. The real moments on neptunium, and their order, may be quite different, or they may vanish.", "With spin–orbit coupling a gap in r²SCAN+U is usually too narrow, so it needn't be nearer the real one than the gap without.", "r²SCAN+U can choose the wrong magnetic order, or give one to a crystal that really has none.", "With a U, an order of the f orbitals can distort a crystal far more than it really does."], "caution": "The crystal's structure or ground state is in some doubt; see the notes after the results.", "values": {"sites": {"Np1": {"isomer_shift_mm_per_s": -60, "quadrupole_coupling_mm_per_s": null}, "Np2": {"isomer_shift_mm_per_s": -34, "quadrupole_coupling_mm_per_s": null}}, "mean_isomer_shift_mm_per_s": -40}, "structure": {"cell": {"a": 11.71, "c": 7.131}, "sites": [["Na", "9d", 0.5, 0, 0.5], ["Np", "3a", 0, 0, 0], ["Np", "9e", 0.5, 0, 0], ["O", "18f", 0.0324, 0.1605, 0.1619], ["O", "18f", 0.0445, 0.2792, 0.5458]], "relaxed_in": "r²SCAN+U (U = 1 eV on Np)", "starting_structure": "a calculated one from the Alexandria database"}, "ground_state": {"method": "r²SCAN+U", "program": "dft", "energy_above_hull_meV_per_atom": 58, "magnetic_order": "antiferromagnetic"}, "notes_on_the_results": {"notes": ["At Np1 the calculation gives a quadrupole coupling eQVzz of +21.03 mm/s, from Vzz = +10.7 along c and η = 0, with Vzz in 10²¹ V/m².", "At Np2 the calculation gives a quadrupole coupling eQVzz of −44.68 mm/s, from Vzz = −22.8 at 83° to its shortest bond (to O) and η = 0.47, with Vzz in 10²¹ V/m².", "No quadrupole coupling is given as a value, since the f shell may be partly filled, and this calculation can't be relied on for which of its orbitals are filled.", "No hyperfine field is given, since at Np it usually comes mostly from the 5f electrons' orbital moment, which needs spin–orbit coupling.", "The remaining notes are on the crystal's structure and ground state.", "The crystal's relaxation began in space group Im-3 with 19 atoms in the primitive cell, and didn't keep that symmetry.", "The electrons with a U may settle in several states, and this is the lowest that a search found in this cell.", "The ground state's band edges weren't searched for again with spin–orbit coupling, so its gap with that may be too wide."]}, "run_times": {"this_property": ["r²SCAN single point, 2 runs (76 atoms, spin-polarised): 4.8 min (2×2×2 k-mesh) and 45 min (50 k-points) on 16 vCPUs (Intel Xeon).", "r²SCAN single point with electric field gradients (76 atoms, 50 k-points, spin-polarised, 800 eV cutoff): 2.4 h on 32 vCPUs (Intel Xeon).", "Together these used 91 vCPU-hours."]}}